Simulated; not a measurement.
{"formula": "Sc5Ru6Al", "space_group": "Immm", "property": "Bader charges", "method": {"name": "r²SCAN, with Bader's analysis of the density", "program": "our DFT code", "known_error": "In our tests on over 100 crystals, our DFT code's and VASP's mean charges of an element differed by 0.01 e in the median, and by about 0.3 e at most, in perchlorates, where our DFT code's match a calculation with all the electrons."}, "notes": ["A Bader charge is not an oxidation state: in a salt it's usually smaller, and in an alloy it also counts how the atoms share the space.", "Our own script averages the atoms' charges, and gives any maximum of the density on a bond between two like atoms of a non-metal or metalloid to those atoms.", "Electrons between the atoms, as in an electride, count as an atom's unless the density has a maximum there."], "values": {"mean_charges_e": {"Sc": 1.48, "Ru": -1.5, "Al": 1.59}, "mean_basin_volumes_Å3": {"Sc": 9.8, "Ru": 22.1, "Al": 7.5}}, "structure": {"cell": {"a": 4.46, "b": 6.325, "c": 13.412}, "sites": [["Sc", "2a", 0, 0, 0], ["Sc", "4i", 0, 0, 0.3381], ["Sc", "4j", 0.5, 0, 0.1678], ["Ru", "4h", 0, 0.2437, 0.5], ["Ru", "8l", 0, 0.2535, 0.1631], ["Al", "2d", 0.5, 0, 0.5]], "relaxed_in": "r²SCAN", "starting_structure": "a calculated one from the Alexandria database"}, "ground_state": {"method": "r²SCAN", "program": "our DFT code", "energy_above_hull_meV_per_atom": 9, "magnetic_order": "none"}, "run_times": {"this_property": ["Our DFT code, r²SCAN single point with Bader charges (12 atoms, 480 k-points): 13 s on 16 vCPUs (AMD EPYC)."]}}